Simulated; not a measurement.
{"formula": "InP4N7", "space_group": "Pmn2_1", "property": "Pockels effect", "method": {"name": "r²SCAN perturbation theory for χ⁽²⁾, the Raman tensors, the Born charges and the vibrations at Γ, in a clamped cell at 0 K and at low optical frequency", "program": "The DFT code, with our own scripts for combining those by Veithen, Gonze and Ghosez's formula", "known_error": "In our tests on ten bulk crystals with gaps over 1.5 eV in r²SCAN, a main entry was typically 16% from the measured one and 0.6 to 1.3 times it, but three or four times off against films of AlN and GaN, and other entries were rougher."}, "notes": ["r is in Voigt's notation, with x, y and z along a, b and c. Symmetry gives the entries that aren't listed, and all change sign in the inverted crystal.", "Each largest value is over all polarisations of the light and directions of the field. The field's sense, which isn't given, is the one that makes r positive, and its parts' signs follow that.", "A field E changes the refractive index n by −n³rE/2.", "The remaining notes are on the crystal's structure and ground state.", "The gap in r²SCAN is typically 20 to 30% too narrow, by our tests."], "structure": {"cell": {"a": 12.233, "b": 4.982, "c": 4.672}, "sites": [["In", "2a", 0, 0.1729, 0], ["P", "4b", 0.119, 0.673, 0.4816], ["P", "4b", 0.2477, 0.8212, 0.9547], ["N", "2a", 0, 0.7485, 0.3692], ["N", "4b", 0.1345, 0.7532, 0.8101], ["N", "4b", 0.1511, 0.3699, 0.4084], ["N", "4b", 0.2133, 0.8794, 0.3066]], "relaxed_in": "r²SCAN", "starting_structure": "a calculated one from the Alexandria database"}, "values": {"largest_r_pm_per_V": 2.5, "largest_n3r_pm_per_V": 26.3, "largest_n3r_over_the_permittivity_along_the_field_pm_per_V": 1.87, "of_the_largest_r": {"light_polarised": "along c", "field": "along c", "electrons_part_pm_per_V": 0.71, "ions_part_pm_per_V": 1.79, "clamped_permittivity_along_the_field": 15.1, "vibrations_that_give_most": [{"frequency_cm-1": 43, "part_pm_per_V": 0.74, "kinetic_energy": "95% on In"}, {"frequency_cm-1": 504, "part_pm_per_V": 0.43, "kinetic_energy": "51% on P and 49% on N"}]}, "of_the_largest_n3r_over_the_permittivity": {"light_polarised": "at θ = 31° from z and φ = 0° from x", "field": "at θ = 57° from z and φ = 180° from x", "refractive_index": 2.205, "r_pm_per_V": 2.18, "electrons_part_pm_per_V": 1.01, "ions_part_pm_per_V": 1.17, "clamped_permittivity_along_the_field": 12.5, "vibrations_that_give_most": [{"frequency_cm-1": 43, "part_pm_per_V": 0.36, "kinetic_energy": "95% on In"}, {"frequency_cm-1": 222, "part_pm_per_V": 0.24, "kinetic_energy": "93% on N"}]}, "r_pm_per_V": {"r33": -2.5, "r51": 1.73, "r13": 0.71, "r23": -0.33, "r42": 0.25}, "electrons_parts_pm_per_V": {"r33": -0.71, "r51": 1.2, "r13": 1.14, "r23": 0.34, "r42": 0.34}, "ions_parts_pm_per_V": {"r33": -1.79, "r51": 0.53, "r13": -0.44, "r23": -0.67, "r42": -0.1}, "refractive_indices_for_light_polarised": {"along a": 2.245, "along b": 2.206, "along c": 2.192}}, "ground_state": {"method": "r²SCAN", "program": "dft", "energy_above_hull_meV_per_atom": 61, "magnetic_order": "none"}, "notes_on_the_results": {"notes": ["The electrons' response keeps r²SCAN's own gap, which is about 3.5 eV on its k-mesh, though a mesh can miss the band edges. The cell is clamped, as above its acoustic resonances, so the part that a piezoelectric strain adds is left out.", "The product n³r is largest for about the same light and field as r."]}, "run_times": {"this_property": ["r²SCAN DFPT Raman tensors and χ⁽²⁾ with their ground state (24 atoms, 12 k-points, 96-point k-mesh for the density and further k-points of its own for the field's response): 2.0 min on 16 vCPUs (AMD EPYC).", "r²SCAN DFPT Γ-point phonons, permittivity and Born charges with their ground state (24 atoms, 32 k-points, further k-points of its own for the field's response): 48 s on 16 vCPUs (AMD EPYC).", "Together these used 45 vCPU-minutes."]}}